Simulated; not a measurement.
{"formula": "Mn3Pt7", "space_group": "C2/m", "property": "magnetic moments under pressure", "method": {"name": "r²SCAN, from cells of slightly less and more volume with the shape and atoms relaxed, at 0 K", "program": "dft", "known_error": "In our tests of r²SCAN on three strongly magnetic metals, the net moment's fall with pressure was within 12% of the measured one in two of them, but three times too small in YFe₂, and in 29 crystals whose d ln m/d ln V was 1 or more, another meta-GGA found no magnetic order in half, and typically differed by a factor of two in the rest."}, "notes": ["The values leave out spin–orbit coupling.", "The remaining notes are on the crystal's structure and ground state.", "r²SCAN can give a metal moments that are too large, or that the real one lacks, and can choose the wrong order."], "values": {"log_moment_slope_with_log_volume": 0.43, "hydrostatic_bulk_modulus_GPa": 210}, "structure": {"cell": {"a": 14.162, "b": 3.913, "c": 5.518, "beta": 102.01}, "sites": [["Mn", "2a", 0, 0, 0], ["Mn", "4i", 0.1982, 0, 0.6058], ["Pt", "2c", 0, 0, 0.5], ["Pt", "4i", 0.2011, 0, 0.1067], ["Pt", "4i", 0.3967, 0, 0.695], ["Pt", "4i", 0.4007, 0, 0.1978]], "relaxed_in": "r²SCAN", "starting_structure": "a calculated one from the Alexandria database"}, "ground_state": {"method": "r²SCAN", "program": "dft", "energy_above_hull_meV_per_atom": 21, "magnetic_order": "antiferromagnetic"}, "notes_on_the_results": {"notes": ["With 2% less and more volume (steps of 0.02 in ln V), and the shape and atoms relaxed, in the same magnetic order, the pressure changes by +4.42 and −3.99 GPa, which is a bulk modulus of 210 GPa. Each 1% of volume changes a by 0.34%, b by 0.34% and c by 0.33%, and the angles too.", "The integral of the spin density's size, which is 1.36 μB per atom, changes by −0.89% when squeezed and by +0.84% when stretched, so d ln m/d ln V is 0.43."]}, "run_times": {"this_property": ["r²SCAN relaxation in a fixed cell, 9 runs (20 atoms, 324 k-points, spin-polarised): from 62 s (2 steps) to 96 s (3 steps) on 16 vCPUs (AMD EPYC), summing to 12 min."]}}